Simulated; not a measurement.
{"formula": "Pb2Cu(OH)4Cl2", "space_group": "P4mm", "property": "surface energy and band edges", "of": {"face": "(0 0 1)", "terminations": ["half a plane of Cl, with Cl at 0.37 Å and 2 Pb at 1.67 Å beneath it as cut", "half a plane of Cl, with 4 H at 1.66 Å beneath it as cut"]}, "method": {"name": "r²SCAN+rVV10 on a slab", "program": "dft"}, "notes": ["The cut leaves half of one plane on each side, and a face that ends in a whole plane can have very different values.", "The slab's two sides differ, so its energy and stress are their means, and any pair of numbers is in the order of the terminations.", "The slab is bare and stoichiometric. A learned potential (PET-OMat) chose its cut.", "The values leave out spin–orbit coupling.", "The remaining notes are on the crystal's structure and ground state.", "r²SCAN binds monovalent Cu in oxides too weakly against divalent Cu and the metal, by about 0.1 eV for each Cu atom in our test against measurement. So it makes Cu₂O unstable against CuO and Cu, though the real one is stable. r²SCAN binds monovalent Cu in halides too weakly against divalent Cu and the metal, by 0.3 to 0.5 eV for each Cu atom in our tests against measurement. So it makes the real CuCl, CuBr and CuI unstable, and halides with less Cu too stable.", "Without a U, the gap in r²SCAN+rVV10 of a compound with moments on an open d shell can be several times too narrow.", "r²SCAN+rVV10 can choose the wrong magnetic order, or give one to a crystal that really has none."], "caution": "Some of these results are doubtful; see the notes after them.", "values": {"mean_surface_energy_J_per_m2": null, "ionisation_energy_eV": null, "electron_affinity_eV": null}, "structure": {"cell": {"a": 5.838, "c": 5.455}, "sites": [["Pb", "2c", 0.5, 0, 0], ["Cu", "1a", 0, 0, 0.3008], ["O", "4d", 0.235, 0.235, 0.2415], ["H", "4d", 0.3, 0.3, 0.3902], ["Cl", "1a", 0, 0, 0.7623], ["Cl", "1b", 0.5, 0.5, 0.6938]], "relaxed_in": "r²SCAN+rVV10", "starting_structure": "a measured one from the Crystallography Open Database", "slab": {"atoms": 78, "thickness_A": 16.4, "surface_cell": {"a": 8.26, "b": 8.26, "gamma": 90.0}}}, "ground_state": {"method": "r²SCAN+rVV10", "program": "dft", "energy_above_hull_meV_per_atom": 5, "magnetic_order": "antiferromagnetic"}, "notes_on_the_results": {"notes": ["As cut, the slab has an electric field inside, from a polar cut or from charge that passes between its sides, and it wasn't relaxed. Another termination of this face needn't have one. Such a field tilts a slab's levels, and makes its energy depend on its thickness. So its figures are unreliable, and none is given as a value.", "The cut breaks 5.9 Pb–Cl (3.36 Å) and 2.9 Cu–Cl (2.52 Å) bonds per nm², besides 5.9 H–Cl (2.34 Å) contacts, for the two new faces together."], "on_the_method": {"known_error": "None applies, since it gives no value."}}, "run_times": {"this_property": ["The learned potential PET-OMat, first guess at the structure, which DFT may not use (26 atoms): 16 s on 4 vCPUs (AMD EPYC).", "The learned potential PET-OMat, screening and relaxations of candidate slabs, 10 runs: from 9 s (at most 96 atoms) to 4.9 min (at most 200 atoms, 7 faces) on 16 vCPUs, summing to 22 min.", "r²SCAN+rVV10 single point, 28 runs (spin-polarised): from 10 s (26 atoms, 45 k-points) to 7.8 min (208 atoms, 6 k-points, cell with vacuum) on 16 vCPUs, summing to 60 min.", "r²SCAN+rVV10 single point, 2 runs (26 atoms, spin-polarised): 22 s (40 k-points) and 30 s (36 k-points) on 4 vCPUs.", "r²SCAN+rVV10 single point, 4 runs (208 atoms, spin-polarised, cell with vacuum): from 5.6 min (25 k-points) to 29 min (21 k-points) on 32 vCPUs, summing to 57 min.", "r²SCAN+rVV10 relaxation in a fixed cell, 2 runs (4 k-points, spin-polarised, cell with vacuum, 7 steps): 2.7 min (130 atoms) and 5.4 min (208 atoms) on 16 vCPUs (AMD EPYC).", "r²SCAN+rVV10 single point with band energies (208 atoms, 4 k-points, bands at 10 k-points, spin-polarised, cell with vacuum): 6.8 min on 16 vCPUs (AMD EPYC).", "r²SCAN+rVV10 single point with band energies (26 atoms, 3×3×3 k-mesh, bands at 1 k-point, spin-polarised): 19 s on 4 vCPUs (Intel Xeon).", "HSE06 single point with band energies (26 atoms, 3×3×3 k-mesh, bands at 3 k-points, spin-polarised): 52 s on 16 vCPUs (AMD EPYC).", "HSE06 single point (130 atoms, 2 k-points, spin-polarised, cell with vacuum): 6.9 min on 16 vCPUs (AMD EPYC).", "Together these used 59 vCPU-hours.", "These runs were for 10 cuts of its faces together."]}}